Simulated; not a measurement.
{"formula": "CuBSe2", "space_group": "Pna2_1", "property": "point defect", "of": {"defect": "Se vacancy", "site": ["Se", "4a", 0.1072, 0.144, 0.607]}, "method": {"name": "DD-RSH-CAM supercell at one k-point, with the atoms held where r²SCAN left them after a search in PBEsol, and corrected for its size", "program": "VASP 6.6.1, with our DFT code for the band gap and the permittivities, and pydefect 0.10.1 for the correction", "known_error": "Seven anion vacancies' levels were 0.2 eV from measured ones on average."}, "notes": ["The remaining notes are on the crystal's structure and ground state.", "r²SCAN puts Cu's and Ag's filled d levels too high, so such a compound's gap is typically 0.6 to 1.1 eV too narrow, and can close."], "caution": "Some of these results are doubtful; see the notes after them.", "values": {"host_band_gap_eV": 2.87, "stable_charges": [2, 1, 0, -1, -2], "further_charges_may_be_stable": true, "transition_levels": [{"charges": "+2/+1", "above_valence_band_eV": 0.81, "below_conduction_band_eV": 2.07}, {"charges": "+1/0", "above_valence_band_eV": 0.83, "below_conduction_band_eV": 2.05}, {"charges": "0/-1", "above_valence_band_eV": 1.35, "below_conduction_band_eV": 1.52}, {"charges": "-1/-2", "above_valence_band_eV": 1.43, "below_conduction_band_eV": 1.44}]}, "structure": {"cell": {"a": 6.137, "b": 7.381, "c": 5.986}, "sites": [["Cu", "4a", 0.0876, 0.1257, 0], ["B", "4a", 0.0647, 0.6266, 0.0084], ["Se", "4a", 0.0577, 0.6044, 0.6558], ["Se", "4a", 0.1072, 0.144, 0.607]], "relaxed_in": "r²SCAN", "starting_structure": "a calculated one from the Alexandria database"}, "ground_state": {"method": "r²SCAN", "program": "our DFT code", "energy_above_hull_meV_per_atom": 44, "magnetic_order": "none"}, "notes_on_the_results": {"notes": ["Charges from +2 to −4 were calculated, in a supercell of 64 atoms whose images lie 11.3 Å apart. There, at one mean-value k-point, away from Γ, VASP relaxed 22 defect structures with PBEsol, and then, with r²SCAN, the best at each charge that the defect held. A relaxation stops, often at its first step in the second functional, once it is predicted to gain under 4 meV more in the first or 8 meV in the second, and that gain is counted. One that runs out of steps may have up to 50 meV left. The size correction (after Kumagai and Oba) uses a static permittivity of 9.3 to 9.8 by axis. Of two sites it is on the one that is lowest at a charge of +2, by 0.96 eV in PBEsol. Its other charges were started only there, and on another site its levels may differ.", "VASP then ran DD-RSH-CAM on seven of the defect's structures and on the perfect cell, with the atoms held. Those are the states that were stable in r²SCAN or might become so, and the hybrid hasn't tested any other charge. The valence-band top is the perfect cell's highest level, moved by r²SCAN's step from its k-point to the true top, and the gap of 2.9 eV is DD-RSH-CAM's by our DFT code. DD-RSH-CAM's share of exact exchange falls from 100% at short range to 12% at long range, which is the inverse of the crystal's electronic permittivity, and is half way between at 0.4 Å. In our tests DD-RSH-CAM gives Cu₂O its measured gap, but makes those of CuCl, CuBr and CuI 0.5 to 0.8 eV too wide.", "The study in r²SCAN has these doubts. A charge more negative than −2 would be unusual for this defect, and isn't counted. With the Fermi level at the conduction-band bottom, B on Se's site and a distant vacancy of B together cost 3.2 eV less, so there this vacancy may turn into such a pair. Whether a charge more negative than −2 is stable isn't known, since that turns on an energy that this method can't give. The hybrid ran only on its structures, so a level beside a charge of −3 isn't settled here either.", "As the Fermi level rises through the gap, the defect's charge seems to go from +2 to +1, then 0, then −1, then −2, then −3. (+2/+1) lies 0.81 eV above the valence-band top and 2.07 eV below the conduction-band bottom. (+1/0) lies 0.83 eV above the valence-band top and 2.05 eV below the conduction-band bottom. (0/−1) lies 1.35 eV above the valence-band top and 1.52 eV below the conduction-band bottom. (−1/−2) lies 1.43 eV above the valence-band top and 1.44 eV below the conduction-band bottom. (−2/−3) isn't settled, and came out 2.12 eV above the valence-band top and 0.75 eV below the conduction-band bottom.", "Counting from the valence-band top, the study from r²SCAN's energies, in HSE06's gap of 2.6 eV, has (+2/0) at 0.27 eV; (0/−2) at 1.05 eV; (−2/−3) at 1.96 eV. That puts (+2/0) 2.34 eV, (0/−2) 1.56 eV and (−2/−3) 0.65 eV below HSE06's conduction-band bottom. Not all of that study's levels are settled.", "At a charge of +2, its 2 nearest B (at first 2.09 Å away) move about 0.8 Å outwards, and its 2 nearest Cu (at first 2.36 to 2.41 Å away) move about 0.6 Å outwards. At a charge of +1, with one unpaired electron and 62% of the atoms' spin on one B and one Cu, one B atom nearby moves 1.0 Å away from the site, and then has 3 Se at 2.03 to 2.08 Å and 1 Cu at 2.06 Å, while one other B atom moves 0.7 Å away from the site. At a charge of 0, one Cu atom nearby moves 2.5 Å, into the empty site, and then has 2 B at 2.09 Å and 1 Cu at 2.61 Å. At a charge of −1, with one unpaired electron and 63% of the atoms' spin on one Cu and two B, one Cu atom nearby moves 2.5 Å, into the empty site, and then has 2 B at 2.02 Å and 1 Cu at 2.58 Å. At a charge of −2, one B atom nearby moves 2.5 Å, into the empty site, and then has 1 B at 1.66 Å and 2 Cu at 1.94 to 2.00 Å.", "At a charge of −4, DD-RSH-CAM leaves a force of 1.1 eV/Å, net of any in the perfect cell, on an atom of a localised state that misses being stable by 0.23 eV, so that state might gain up to some tenths of an eV by relaxing.", "At a charge of −3 the defect has more electrons than its kind usually holds. The extra electrons may be trapped on the host's atoms beside it, and no run shows whether they would be lower if trapped far away.", "At a charge of 0 and −1 it has in effect become Cu on Se's site beside a vacancy of Cu. At a charge of −2 it has in effect become B on Se's site beside a vacancy of B. No barrier to that change was calculated, so a plain vacancy may persist, with other levels. Only the nearest neighbours are listed, so longer bonds may be left out.", "The charges +1 and −1 are stable by 0.04 eV at most, which is within this method's error, so they may not all be stable.", "Another form of this crystal is 2 meV per atom lower, so this one may be unstable to a distortion that this supercell can't hold."]}, "run_times": {"this_property": ["Our DFT code, r²SCAN DFPT permittivity and Born charges with their ground state (16 atoms, 72 k-points, further k-points of its own for the field's response): 61 s on 16 vCPUs (AMD EPYC).", "Our DFT code, RPA@r²SCAN dielectric matrix at one q-point with its ground state (16 atoms, 2 k-points, 1,131 empty bands, 150 eV screening cutoff): 30 s on 16 vCPUs (AMD EPYC).", "Our DFT code, DD-RSH-CAM single point (16 atoms, 32 k-points): 1.9 min on 16 vCPUs (AMD EPYC).", "Our DFT code, DD-RSH-CAM's screened stand-in single point with band energies (16 atoms, 32 k-points, bands at 4 k-points): 2.7 min on 16 vCPUs (AMD EPYC).", "Our DFT code, r²SCAN single point (16 atoms, 36 k-points): 13 s on 4 vCPUs (AMD EPYC).", "Our DFT code, HSE06 single point with band energies (16 atoms, 32 k-points, bands at 4 k-points): 2.3 min on 16 vCPUs (AMD EPYC).", "Our DFT code, r²SCAN single point with band energies (16 atoms, 64 k-points, bands at 4 k-points): 21 s on 4 vCPUs (AMD EPYC).", "Our DFT code, r²SCAN DFPT Γ-point phonons, permittivity and Born charges with their ground state (16 atoms, 72 k-points, further k-points of its own for the field's response): 2.1 min on 16 vCPUs (AMD EPYC).", "pydefect, finite-size charge corrections, 30 runs: 2 to 4 s each on 4 vCPUs (AMD EPYC), summing to 71 s.", "Its runs, timed or not, include those on the perfect crystal, and the semilocal search for the defect's structures."]}}